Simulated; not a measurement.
{"formula": "Nb2P4O15", "space_group": "P2_1", "property": "point defect", "of": {"defect": "F on O's site", "site": ["O", "2a", 0.1606, 0.2149, 0.3159]}, "method": {"name": "HSE06 supercell at one k-point, with the atoms held where r²SCAN left them after a search in PBEsol, and corrected for its size", "program": "VASP 6.6.1, with our DFT code for the band gap and the permittivities, and pydefect 0.10.1 for the correction"}, "notes": ["Only the nearest neighbours are listed, so longer bonds may be left out.", "In such a compound of Nb, HSE06's gap may be too wide as well as too narrow, and the levels' depths err with it.", "The remaining notes are on the crystal's structure and ground state.", "In a wide-gap oxide of Ti, V, Nb, Ta, Mo or W, the gap in r²SCAN is typically 0 to 15% below the measured edge of absorption, by our tests."], "caution": "Some of these results are doubtful; see the notes after them.", "values": {"host_band_gap_eV": 5.34, "stable_charges": [1, 0], "further_charges_may_be_stable": true, "transition_levels": [{"charges": "+1/0", "above_valence_band_eV": 3.65, "below_conduction_band_eV": 1.69}]}, "structure": {"cell": {"a": 8.435, "b": 6.649, "c": 10.951, "beta": 105.79}, "sites": [["Nb", "2a", 0.1961, 0, 0.4017], ["Nb", "2a", 0.2158, 0.9766, 0.8975], ["P", "2a", 0.1732, 0.6731, 0.1432], ["P", "2a", 0.1901, 0.2971, 0.6577], ["P", "2a", 0.413, 0.6149, 0.6113], ["P", "2a", 0.4163, 0.3512, 0.1456], ["O", "2a", 0.0153, 0.5566, 0.094], ["O", "2a", 0.0355, 0.4152, 0.5983], ["O", "2a", 0.1606, 0.2149, 0.3159], ["O", "2a", 0.1707, 0.809, 0.7769], ["O", "2a", 0.1735, 0.809, 0.2534], ["O", "2a", 0.1993, 0.2271, 0.7909], ["O", "2a", 0.2193, 0.1273, 0.5739], ["O", "2a", 0.2218, 0.7826, 0.0376], ["O", "2a", 0.2815, 0.7108, 0.5113], ["O", "2a", 0.3089, 0.1986, 0.0661], ["O", "2a", 0.319, 0.5193, 0.1975], ["O", "2a", 0.3451, 0.4425, 0.6823], ["O", "2a", 0.4463, 0.0215, 0.4294], ["O", "2a", 0.464, 0.957, 0.9143], ["O", "2a", 0.4818, 0.7692, 0.7213]], "relaxed_in": "r²SCAN", "starting_structure": "a calculated one from the Materials Project"}, "ground_state": {"method": "r²SCAN", "program": "our DFT code", "energy_above_hull_meV_per_atom": 15, "magnetic_order": "none"}, "notes_on_the_results": {"notes": ["Charges from +1 to −1 were calculated, in a supercell of 84 atoms whose images lie 10.7 Å apart. There, at one mean-value k-point, away from Γ, VASP relaxed twelve defect structures with PBEsol, and then, with r²SCAN, the best at each charge that the defect held. A relaxation stops, often at its first step in the second functional, once it is predicted to gain under 4 meV more in the first or 8 meV in the second, and that gain is counted. One that runs out of steps may have up to 50 meV left. The size correction (after Kumagai and Oba) uses a static permittivity of 6.6 to 8.3 by axis. Of three sites it is on the one that is lowest at a charge of +1, by 1.54 and 2.67 eV in PBEsol. Its other charges were started only there, and on another site its levels may differ. Of the 30 sites that O has, only three were calculated.", "VASP then ran HSE06 on two of the defect's structures and on the perfect cell, with the atoms held. Those are the states that were stable in r²SCAN or might become so, and the hybrid hasn't tested any other charge. The valence-band top is the perfect cell's highest level, moved by r²SCAN's step from its k-point to the true top, and the gap of 5.3 eV is HSE06's by our DFT code.", "As the Fermi level rises through the gap, the defect's charge goes from +1 to 0. (+1/0) lies 3.65 eV above the valence-band top and 1.69 eV below the conduction-band bottom. No negative state was found to be stable in the gap.", "Counting from the valence-band top, the study from r²SCAN's energies, in the same gap, has (+1/0) at 3.88 eV.", "At a charge of +1, it has 1 Nb at 1.87 Å, where O had 1 Nb at 1.69 Å. At a charge of 0, with one unpaired electron and 92% of the atoms' spin on one Nb, it has 1 Nb at 1.89 Å, where O had 1 Nb at 1.69 Å.", "At a charge of +1, HSE06 leaves a force of 0.7 eV/Å, net of any in the perfect cell, on an atom, so that state might gain up to some tenths of an eV by relaxing.", "At a charge of −1 the extra electrons spread widely from each of the search's usual starting structures that settled in PBEsol, whose conduction band lies too low. So three distorted starting structures were relaxed again at a k-point where that band lies 0.07 eV higher. None gave a settled structure with those electrons localised in the gap. A DX centre isn't ruled out.", "The remaining notes are on the crystal's structure and ground state.", "The crystal's relaxation began in space group P1 with 42 atoms in the primitive cell, and ended within 0.03 Å of the higher symmetry of space group P2_1."], "on_the_method": {"known_error": "Twenty donors' levels were 0.13 eV from measured ones on average, but the eight deeper than 0.1 eV were 0.3 off and the worst 1.2."}}, "run_times": {"this_property": ["Our DFT code, r²SCAN single point, 2 runs (42 atoms): 22 s (18 k-points) and 73 s (72 k-points) on 16 vCPUs (Intel Xeon).", "Our DFT code, HSE06 single point with band energies (42 atoms, 12 k-points, bands at 1 k-point): 7.6 min on 16 vCPUs (Intel Xeon).", "Our DFT code, r²SCAN single point with band energies (42 atoms, 45 k-points, bands at 4 k-points): 46 s on 16 vCPUs (Intel Xeon).", "Our DFT code, r²SCAN DFPT Γ-point phonons, permittivity and Born charges with their ground state (42 atoms, 18 k-points, further k-points of its own for the field's response): 4.5 min on 16 vCPUs (AMD EPYC).", "pydefect, finite-size charge corrections, 13 runs: 2 to 3 s each on 4 vCPUs, summing to 30 s.", "Its runs, timed or not, include those on the perfect crystal, and the semilocal search for the defect's structures."]}}